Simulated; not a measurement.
{"formula": "La6SeBr8", "space_group": "R-3", "property": "optical response and colour of a metal", "method": {"name": "r²SCAN+rVV10", "program": "dft", "known_error": "In our tests on 21 metals, its reflectance near 633 nm missed the measured one by 4 percentage points in the median, but by 19 to 28 in copper, TiN and AuAl₂, and in an earlier test by 38 in VN."}, "notes": ["The spectrum is that of independent particles, without local fields or spin–orbit coupling. The free electrons' damping isn't calculated, but taken as 0.1 eV. The transitions between bands are smeared by 0.1 eV, and their lifetimes, which would smooth peaks and dips, are left out.", "A reflectance is a flat surface's at normal incidence, and the colour is that of its mirror reflection in daylight. They and ε are means over polarisations. The film is free-standing and has that mean ε, and the sunlight is AM1.5G. The sphere is far smaller than the wavelength, and a value for a range is a mean over photon energy. The dip is the lowest clear local minimum from 390 to 750 nm, and its place is only rough.", "Local fields would change ε most for light polarised perpendicular to its layers. r²SCAN+rVV10 misplaces the f levels of La, so the transitions from or to them are unreliable.", "The lowest plasmon is taken as the first energy at which ε₁ rises through zero with an ε₂ under 2, or under 5 if that zero is sharp. The strongest peak of energy loss can lie far higher."], "structure": {"cell": {"a": 7.39, "c": 30.052}, "sites": [["La", "18f", 0, 0.3259, 0.0558], ["Se", "3a", 0, 0, 0], ["Br", "6c", 0, 0, 0.3333], ["Br", "18f", 0.0001, 0.3355, 0.8832]], "relaxed_in": "r²SCAN+rVV10", "starting_structure": "a calculated one from the Alexandria database"}, "values": {"unscreened_plasma_energy_of_free_electrons_eV": 3.1, "least_unscreened_plasma_energy_over_polarisations_eV": 0.27, "polarisation_of_plasmon_and_onset": "across c", "lowest_plasmon_eV": 3.22, "interband_onset_eV": null, "width_of_clear_window_above_plasmon_eV": 0.0, "reflectance_percent": {"450 nm": 35, "550 nm": 45, "633 nm": 39, "650 nm": 37}, "permittivity_at_633_nm": {"ε1": 1.3, "ε2": 11}, "dip_in_reflectance": {"wavelength_nm": 670, "reflectance_percent": 36}, "interband_ε2": {"0.5 eV": 12, "0.75 eV": 4.5, "1 eV": 3.8, "1.25 eV": 5.8, "1.5 eV": 7.4, "2 eV": 11, "3 eV": 3.0, "5 eV": 0.64}, "colour_CIELAB": {"L*": 71, "a*": -6, "b*": 10, "C*": 11}, "sunlight_absorbed_by_an_opaque_piece_percent": 52, "daylight_through_a_10_nm_film_percent": 50, "width_of_hyperbolic_range_eV": 1.05, "absorption_of_a_small_sphere_in_water_um2_per_um3": {"400 to 700 nm": 39, "700 to 1350 nm": 16}, "mean_interband_ε2_from_800_to_2500_nm": 5.7}, "ground_state": {"method": "r²SCAN+rVV10", "program": "dft", "energy_above_hull_meV_per_atom": 53, "magnetic_order": "none"}, "notes_on_the_results": {"notes": ["The free electrons' plasma energy is 3.10 eV (3.8 across c and 0.3 along c). The plasmon is given for light polarised across c, where the crystal conducts best. That polarisation's ε₁ first rises through zero at 1.84 eV, but with an ε₂ of 4.4 that is too damped to count as a plasmon. With such a loss a zero counts only if its width is under a fifth of its energy, and this one's width is 1.16 eV. The lowest zero that is sharp, or has little loss, is the plasmon at 3.22 eV. By axis, the lowest plasmons are: 3.22 eV (a zero at 1.84 eV is too damped) across c and 3.72 eV (a zero at 2.64 eV is too damped) along c.", "Up to 8 eV, the mean ε₂ of the transitions between bands has a local peak of 11 at 2.0 eV. For light polarised across c, the ε₂ of the transitions between bands is already over 1 at 0.3 eV, the lowest energy that is looked at, so no onset is given. But it falls under 1 higher up. Counting only energies below 5 eV, it stays there longest from 3.31 eV, and that stretch ends at 5.28 eV. It is over 1 at the plasmon, so no clear window, in which it would stay under 1, opens there.", "At 633 nm, by axis, ε is 0.11 + 5.6i across c and 3.6 + 22i along c. Depending on the polarisation, it reflects 32% across c and 52% along c, a contrast of 20 points.", "Between 0.5 and 5 eV, a small sphere of it in water absorbs with its most prominent peak at 2.72 eV, where its cross-section for each volume is 53 μm² per μm³ and ε is −1.2 + 2.8i for the polarisation that absorbs most. The sphere's plasmon needs ε₁ near −3.5 and a small ε₂.", "From 0.3 eV, the lowest energy that is looked at, to 1.35 eV the crystal is hyperbolic: ε₁ is negative for one polarisation and positive for another, and in both larger in size than ε₂. The loss matters least at 0.68 eV, where ε is −38 + 12i across c and 13 + 0.24i along c. Its upper end is set by the negative ε₁, and just beyond it ε is −4.5 + 4.8i across c."]}, "run_times": {"this_property": ["r²SCAN+rVV10 single point with independent-particle optics (15 atoms, 196 k-points, 269 bands, k·p interpolation between the k-points): 90 s on 16 vCPUs (Intel Xeon)."]}}